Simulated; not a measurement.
{"formula": "Sc2TiMnSi2", "space_group": "P-4m2", "property": "electric field gradients and quadrupole couplings", "method": {"name": "r²SCAN", "program": "dft", "known_error": "In our tests on 74 crystals, none a known magnet or with a U, 83 quadrupole couplings lay typically 10% from the measured ones, but small ones can be far off, and in four salts with nearly degenerate d orbitals Fe's Mössbauer splittings were mostly 1.6 to 3 times too large."}, "notes": ["The gradients are for atoms at rest. Vzz is the tensor's principal value of largest size. A coupling is the size of eQVzz/h, for the isotope's tabulated quadrupole moment Q (Stone, IAEA, INDC(NDS)-0833, 2021).", "The gradients are those of the magnetic state, whose order, uneven filling of the orbitals or slight distortion can give a site a gradient or an asymmetry that the structure's symmetry forbids. Where it makes a site's atoms differ, the largest is given. An NQR line leaves out the hyperfine field of that order, which would split it.", "The remaining notes are on the crystal's structure and ground state.", "r²SCAN can give a metal moments that are too large, or that the real one lacks, and can choose the wrong order."], "caution": "Some of these results are doubtful; see the notes after them.", "structure": {"cell": {"a": 3.848, "c": 7.039}, "sites": [["Sc", "2g", 0, 0.5, 0.3454], ["Ti", "1a", 0, 0, 0], ["Mn", "1b", 0.5, 0.5, 0], ["Si", "2g", 0, 0.5, 0.7498]], "relaxed_in": "r²SCAN", "starting_structure": "a calculated one from the Open Quantum Materials Database"}, "values": {"sites": {"Sc": {"Vzz_1e21_V_per_m2": -1.03, "asymmetry": 0.05, "Vzz_axis": "along c (towards a neighbouring Si)", "isotope": "45Sc", "quadrupole_coupling_size_MHz": 5.49, "highest_NQR_line_MHz": 1.18}, "Ti": {"Vzz_1e21_V_per_m2": 0.22, "asymmetry": 0.0, "isotope": "49Ti", "quadrupole_coupling_size_MHz": 1.33, "highest_NQR_line_MHz": 0.284}, "Mn": {"Vzz_1e21_V_per_m2": 2.32, "asymmetry": 0.0, "isotope": "55Mn", "quadrupole_coupling_size_MHz": 18.5, "highest_NQR_line_MHz": 5.55}, "Si": {"Vzz_1e21_V_per_m2": 1.23, "asymmetry": 1.0}}}, "ground_state": {"method": "r²SCAN", "program": "dft", "energy_above_hull_meV_per_atom": 1, "magnetic_order": "ferrimagnetic"}, "notes_on_the_results": {"notes": ["At Ti, Mn and Si, a coarser mesh of k-points may change the gradient by up to a quarter, or by 0.04 × 10²¹ V/m² where it is small.", "Where the asymmetry is near 1, Vzz's sign and axis say little."]}, "run_times": {"this_property": ["r²SCAN single point with electric field gradients, 2 runs (6 atoms, spin-polarised): 44 s (1,728 k-points) and 76 s (3,600 k-points) on 16 vCPUs (AMD EPYC)."]}}